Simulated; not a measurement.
{"step": "Ru(C6H6)(chd)* + O* → Ru(chd)* + cyclo[CH(O)CHCHCHCHCH]*", "abbreviations": {"chd": "1,3-cyclohexadiene, C6H8", "C6H6": "benzene, C6H6"}, "face": "Ru(0001)", "about": "Part of a network of reactions for the thermal atomic layer deposition of Ru on itself. The slab was cut from the crystal at rev-vdW-DF2's lattice (a = 2.711, c = 4.276 Å), and is 6.4 Å thick, with its lowest 50% of atoms held. In rev-vdW-DF2's tests of this slab with Cl, CO and an adatom, a finer k-mesh than the energies' moved an energy of adsorption by up to 0.01 eV (0.5%), a wider cell (where the site was the same) by 0.01 eV (0.6%), and more held layers by 0.07 eV (3.3%), where the percentages are of those energies' mean size.", "method": "Plane-wave PAW DFT in our DFT code. rev-vdW-DF2 made the structures and vibrations, from starts that learned potentials proposed, and r²SCAN+rVV10, optB88-vdW and RPBE are single points on those structures. optB88-vdW is close kin to rev-vdW-DF2, so their agreement shows little, and RPBE has no dispersion, so it binds large fragments too weakly. A star marks what is adsorbed. Each fragment is alone in its cell on a clean face, where a film that grows is crowded and rough. Energies are electronic, with no zero-point energy unless they say so. The slab is Ru100, with its lowest 50 atoms held, in a cell of 1.59 nm² by 27.5 Å, with a dipole correction. Its k-mesh is 2×2 shifted for structures and 3×3 shifted for energies, which are extrapolated from a Gaussian smearing of 0.2 eV. Each energy had a search for lower electronic states. rev-vdW-DF2's also tested for a magnet, and the other methods have spin only where it found one. Wavenumbers are with the slab held still, so by the reduced mass the stretch of a bond to one of its atoms is too low, by up to about half where that atom is much the lighter. Reactants and products are each at their lowest found, and apart, from runs that aren't among those timed here. For a metal complex that any cycle doses, a whole silane, H2, O2, O3 and N2O, that is only among the forms in which it lands from the gas. Atoms count as bonded within 1.22 times the sum of their covalent radii plus 0.1 Å, and hollows of different stacking aren't told apart.", "search": "The learned potential PET-MAD began 64 scans, and refined the lowest. Another learned potential climbed from 32 copies of the lowest tops. DFT tried 4 of the lowest paths, and a lower one may exist. Moves between sites and conformers are taken to be faster than the step. One calculator jumped between all these structures, which is the likely cause of any warning on its trajectory's energy.", "known_errors": ["Against 15 barriers of small molecules on Ru, Rh, Ir and NiAl, derived from measurements (three are those of functionals that match molecular beams, one of them RPBE), the mean absolute error was 0.41 eV (46% of the mean size) in rev-vdW-DF2, 0.50 (55%) in r²SCAN+rVV10, 0.35 (39%) in optB88-vdW and 0.16 (18%) in RPBE. On average rev-vdW-DF2 put the 7 from the gas 0.56 eV (77%) too low, the 5 splittings on the surface 0.29 eV (31%) too low and the 3 recombinations 0.28 eV (22%) too high. In rev-vdW-DF2, 29 differences between them of over 0.2 eV (0.87 on average) were 58% off, and 86% had the right sign. So rev-vdW-DF2 missed our pass mark (0.2 eV and 25%, with differences under 50% off and 85% right in sign). RPBE met it. Trends between faces are barely tested. No measured case had a halogen, a precursor or a large ligand, or was on Mo or a silicide.", "In all 26 whole reactions that were checked against tabulated enthalpies (of metal halides, carbonyls and RuO₄), all four methods put the way from the gaseous precursor to the film too far uphill, by a mean 1.6 to 1.9 eV a molecule (47% to 57% of the mean size). Their spread doesn't show this error, and how it's shared among the steps is unknown.", "A random 162 steps were searched again on PET-MAD alone, about three times as hard and from another seed. In rev-vdW-DF2 its top was over 0.1 eV lower (about 14% of a typical barrier) in 24, and that much higher in 11. Only 10 of the lower ones were converged saddles that lead to the products, and those were at most 0.5 eV lower.", "As a test of the program alone, VASP made r²SCAN+rVV10 single points on the same structures for 1099 steps of smaller fragments without spin. Its barriers differed from our DFT code's by a mean 0.004 eV (0.6% of their mean size), and by at most 0.03."], "outcome": "On the lowest proposed path DFT couldn't converge this step's saddle, so the barrier is only an estimate, which may be too high or too low. The top is no stationary point: DFT relaxed it with its reacting coordinates held where PET-MAD's path was highest, and with springs on any other bond within the adsorbate that was about to part. Its distances from the slab were held too, as a first relaxation slid away from that point or was otherwise unsound. ", "reaction_energy_eV": {"rev-vdW-DF2": -1.17, "r²SCAN+rVV10": -1.21, "optB88-vdW": -1.2, "RPBE": -0.72, "range": "0.49 eV, 46% of their mean size (0.04 eV without RPBE)", "signs": "agree"}, "in_rev-vdW-DF2": {"apart": {"Ru(C6H6)(chd)*": "C to 1 Ru (×3)", "O*": "O to 3 Ru", "Ru(chd)*": "Ru to 3 Ru", "cyclo[CH(O)CHCHCHCHCH]*": "O to 1 Ru; C to 1 Ru (×5)"}, "at_the_top": {"bonds_to_the_slab_Å": {"C16–Ru(s)": [2.44, 2.51], "C18–Ru(s)": [2.16], "C20–Ru(s)": [2.48], "C22–Ru(s)": [2.19], "C24–Ru(s)": [2.49], "C26–Ru(s)": [2.2], "O28–Ru(s)": [2.0, 2.0, 2.0]}, "own_bonds_Å": {"Ru1–C2": 2.16, "Ru1–C4": 2.12, "C2–C4": 1.42, "Ru1–C6": 2.07, "C4–C6": 1.46, "C6–C8": 1.53, "C8–C11": 1.54, "Ru1–C14": 2.11, "C2–C14": 1.45, "C11–C14": 1.52, "C16–C18": 1.45, "C18–C20": 1.43, "C20–C22": 1.45, "C22–C24": 1.45, "Ru1–C26": 2.2, "C16–C26": 1.47, "C24–C26": 1.45, "Ru1–H27": 1.89, "C26–H27": 1.18}, "bader_charge_e": -1.09, "bader_charges_e": {"Ru1": 0.47, "C2": -0.11, "C4": -0.1, "C6": -0.08, "C8": 0.05, "C11": 0.05, "C14": -0.07, "C16": -0.16, "C18": -0.1, "C20": -0.1, "C22": -0.11, "C24": -0.12, "C26": -0.23, "O28": -0.88}, "work_function_eV": {"clean": 5.29, "with_it": 4.26}, "d_band_centre_of_the_bonded_atoms_when_clean_eV": -1.46, "moment_of_the_cell_μB": 0.28, "largest_move_of_a_slab_atom_Å": 0.11, "wavenumbers_cm-1": "23i 11i 41 46 71 72 87 103 147 167 214 249 288 302 375 386 386 410 433 454 457 481 499 528 559 564 587 601 736 773 775 789 803 811 828 829 851 855 865 877 881 912 918 981 981 986 988 997 1051 1067 1070 1086 1106 1110 1155 1205 1216 1221 1279 1290 1296 1326 1333 1358 1377 1387 1405 1413 1426 1443 2058 2799 2908 2919 2947 2955 2967 3004 3018 3024 3055 3064 3074 3078"}}, "notes": ["Ru(C6H6)(chd)* is taken as it lands from the gas, with no full bond from its Ru to the slab. A form with one may be much lower, and may be the one in which it lands on another face.", "Whatever has over nine atoms other than H is in a wider cell than the rest. Each energy is taken against its own cell's clean slab."], "run_times": ["a search for a fragment's poses with the learned potential PET-MAD (127 atoms): 364 s on 16 vCPUs (AMD EPYC).", "a search for a step's saddles with the learned potential PET-MAD (128 atoms): 7,018 s on 16 vCPUs (AMD EPYC).", "rev-vdW-DF2 search for a saddle and its ends in our DFT code, with the learned potential PET-MAD choosing the steps (128 atoms): 36,156 s on 16 vCPUs (AMD EPYC).", "rev-vdW-DF2 relaxation of a slab in our DFT code (100 atoms): 82 s on 16 vCPUs (AMD EPYC).", "rev-vdW-DF2 single point on a slab in our DFT code, with a search for lower electronic states, 2 runs (100 atoms): 43 to 1,062 s each on 16 vCPUs (AMD EPYC).", "r²SCAN+rVV10 single point on a slab in our DFT code, with a search for lower electronic states (100 atoms): 330 s on 16 vCPUs (AMD EPYC).", "optB88-vdW single point on a slab in our DFT code, with a search for lower electronic states (100 atoms): 94 s on 16 vCPUs (AMD EPYC).", "RPBE single point on a slab in our DFT code, with a search for lower electronic states (100 atoms): 73 s on 16 vCPUs (AMD EPYC).", "searches for saddles and their ends with a learned potential, and not DFT (128 atoms): 36 s on one shared H100.", "rev-vdW-DF2 relaxation of a held top in our DFT code, with the learned potential PET-MAD choosing the steps (128 atoms): 890 s on 16 vCPUs (AMD EPYC).", "rev-vdW-DF2 single point on a slab in our DFT code, with a search for lower electronic states (128 atoms): 517 s on 32 vCPUs (AMD EPYC).", "r²SCAN+rVV10 single point on a slab in our DFT code, with a search for lower electronic states (128 atoms): 988 s on 32 vCPUs (AMD EPYC).", "optB88-vdW single point on a slab in our DFT code, with a search for lower electronic states (128 atoms): 571 s on 32 vCPUs (AMD EPYC).", "RPBE single point on a slab in our DFT code, with a search for lower electronic states (128 atoms): 421 s on 32 vCPUs (AMD EPYC).", "rev-vdW-DF2 force constants of an adsorbate by finite differences in our DFT code, 5 runs (128 atoms): 3,137 to 4,924 s each on 16 vCPUs (AMD EPYC)."]}